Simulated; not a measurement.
{"formula": "Sc2RuAu", "space_group": "P4/mmm", "property": "Mössbauer parameters", "of": {"nucleus": "99Ru"}, "method": {"name": "r²SCAN", "program": "dft", "known_error": "In our tests its isomer shifts missed 11 measured ones by 0.06 mm/s on average, of a range of 1.9."}, "notes": ["The parameters are for atoms at rest. Velocities are for the γ ray of 89.4 keV. The coupling is eQVzz, for the excited level's tabulated quadrupole moment Q of +231 mb (Stone, IAEA, INDC(NDS)-0833, 2021).", "The isomer shift is against Ru metal, from the density at the nucleus by a straight line that is fitted to the measured shifts of 11 sites. Four of those are complex ions, which we calculated in salts of our own choice. We haven't compared this nucleus's calculated couplings with measured ones.", "Spin–orbit coupling is left out, which can move the gradients at and beside Au. In our tests it moved some heavy elements' by next to nothing, and Bi's in Bi₂Se₃ by over half."], "caution": "The crystal's structure or ground state is in some doubt; see the notes after the results.", "values": {"sites": {"Ru": {"isomer_shift_mm_per_s": -0.14, "quadrupole_coupling_mm_per_s": -0.55, "Vzz_1e21_V_per_m2": -7.08, "asymmetry": 0, "Vzz_axis": "along c"}}}, "structure": {"cell": {"a": 4.59, "c": 3.357}, "sites": [["Sc", "2e", 0, 0.5, 0.5], ["Ru", "1a", 0, 0, 0], ["Au", "1c", 0.5, 0.5, 0]], "relaxed_in": "r²SCAN", "starting_structure": "a calculated one from the Alexandria database"}, "ground_state": {"method": "r²SCAN", "program": "dft", "energy_above_hull_meV_per_atom": 71, "magnetic_order": "none"}, "notes_on_the_results": {"notes": ["By Löwdin's projections, Ru's d orbitals hold 7.62 electrons, and dxy + dx²−y² − (dxz + dyz)/2 − dz² is +0.01, with z along the axis of Vzz. These counts move charge from anions to cations, so they compare only between sites with like neighbours, and to about 0.03 electron. A positive imbalance makes Vzz more positive, but uneven p orbitals, which aren't counted, often outweigh it.", "The remaining notes are on the crystal's structure and ground state.", "The crystal lies 71 meV per atom above another structure of this formula, one from Alexandria in space group P4/mmm too but with its atoms arranged differently."]}, "run_times": {"this_property": ["r²SCAN single point with electric field gradients (4 atoms, 13,872 k-points): 21 s on 16 vCPUs (Intel Xeon).", "r²SCAN single point with electric field gradients (4 atoms, 5,408 k-points): 39 s on 4 vCPUs (Intel Xeon).", "r²SCAN single point (4 atoms, 2,800 k-points): 34 s on 4 vCPUs (Intel Xeon).", "Together these used 10 vCPU-minutes."]}}